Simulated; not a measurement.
{"material": "HfO2 with Mg on 6.25% of the cation sites and compensating vacancies on 3.12% of the O sites, as a (001) film at +2% biaxial strain", "series": ["HfO2 with n Mg on cation sites and n anion vacancies, in a cell of 32 formula units, as a (001) film at +2% strain: the number n changes", "Fluorite oxides with 2 Mg on cation sites and 2 anion vacancies, in a cell of 32 formula units, as a (001) film at +2% strain: the host changes", "HfO2 with 2 X on cation sites and 2 anion vacancies, in a cell of 32 formula units, as a (001) film at +2% strain: the element X changes", "HfO2 with 2 Mg on cation sites and 2 anion vacancies, in a cell of 32 formula units, as a (001) film: the strain changes"], "method": "Plane-wave PAW DFT in our DFT code, with static nuclei, in a neutral periodic cell of 32 formula units, Hf30Mg2O62. Structures were searched with the learned potential PET-MAD, which also proposed the steps, and relaxed on r²SCAN+rVV10's forces at the k-point (¼, ¼, ¼). Values in r²SCAN, PBEsol and LDA are each relaxed again in that functional, on its own lattice, and HSE06's are single points on the r²SCAN+rVV10 structures. Energies, gaps and charges are taken on four k-points that include Γ, after a search for lower electronic states, which also tries spin in the main method, and in the others if the gap is narrow. A gap is between the last filled and the first empty level there, a defect's included. The smooth cutoff is centred at 570 eV, or 510 eV in HSE06. The film is a bulk cell with no surfaces, whose plane is held at this strain from the same composition's stress-free polar phase (positive is tensile). It can stretch and shear out of that plane. The polar phase's long axis is a, its polar and spacer layers alternate along b, and its polar axis is c. Space groups are those of the pure oxides. Each phase was tested for a plateau by relaxing its atoms further, towards 0.001 eV/Å, and then its cell if they moved, and any fall of over 0.5 meV per formula unit was kept. The cations are in one fixed quasi-random arrangement. Coordinations are Hoppe's effective ones, with their weighted bond lengths. PET-MAD tried each compensating vacancy or guest anion on each site in turn, separately in each stress-free phase. With several such vacancies that reaches only a few of their arrangements, so a phase's lowest one may lie several to tens of meV per formula unit under the one that is given. The search for the tetragonal phase leans against forms in which Hf and Zr lose their eighth bond, and of two searches for a sevenfold phase, one that keeps it whole is preferred to one that half collapses. Each rival phase is clamped to the same plane, in the lowest of the orientations that fit it best. The polar phase has the film's named orientation, and is listed again in its own lowest one, which is the fair match for its rivals. Lattices are in the first one's axes. The orientations that are tried follow the pure phase's shape and symmetry, so with dopants or vacancies an untried one can lie lower. The other methods keep the main one's orientations, which needn't be their lowest, as the functionals differ in how far they favour a denser one. A phase that wasn't found may last in an orientation that fits less well. Two cells' levels are lined up by the mean electrostatic potential at their O atoms. There is no vibrational, surface or interface energy.", "known_errors": ["The checks against measurements give mean differences, for r²SCAN+rVV10 unless another method is named. Our marks were set beforehand. A value's is in brackets, and changes between compositions or stresses have to be within 50% of their size, with 80% going the right way.", "The polar phase's lattice constants, against measured ones of HfO2 with Ce, Y or Zr and of ZrO2: 0.6% off on 16 values (mark 1%). This met our marks.", "The HSE06 gap, against a film of Hf0.5Zr0.5O2: 6% too high on 1 value (mark 10%). This met our marks.", "The tetragonal phase's energy over the monoclinic's at 0 K, against the heats of that change in hot HfO2 and ZrO2: 28% too high on 2 values (mark 30%); the change is 98% off. This missed our marks.", "Whether the dopants with which one lab found a high remanent polarisation (Y, La, Sr, Ba, Nd, Sm and Er) favour polar over monoclinic HfO2, at 6.25%, more than those with a low one (Al, Ga, In, Mg, Co and Ni): 42 of 42 pairs go the right way. This met our marks. The order within either group wasn't tested.", "Which way HfO2's phases move with more Y, Sr, Ba, Mg or Ce, against experiment: 5 of 6 go the right way. This met our marks. The wrong one is Mg's.", "Other dopants weren't checked, nor the effects of vacancies or strain.", "VASP's r²SCAN+rVV10 differs by 6% on 23 energies (of 36 meV per formula unit on average).", "In undoped crystals, on 33 energies (of 47 meV per formula unit on average), the differences from the RPA are 6% for r²SCAN+rVV10, 33% for r²SCAN, 13% for PBEsol, 35% for LDA and 50% for HSE06.", "A doped cell's stress-free phases are searched twice, the second time harder. So a lower form may remain.", "Another quasi-random arrangement of the dopants changed 84 energies between phases by 24% on average, and 28 meV per formula unit at most."], "doubts": ["Some of these results are doubtful; see the notes after them."], "energy_over_the_polar_phase_meV_per_formula_unit": {"monoclinic (P2₁/c)": {"r²SCAN+rVV10": -81.2, "r²SCAN": -95.4, "PBEsol": -92.7, "LDA": -84.3, "HSE06": -94.2, "methods_agree_on_the_sign": "yes"}, "antipolar orthorhombic (Pbca)": {"r²SCAN+rVV10": -25.0, "r²SCAN": -19.7, "PBEsol": -20.5, "LDA": -21.4, "HSE06": -11.4, "methods_agree_on_the_sign": "yes"}, "tetragonal (P4₂/nmc)": {"r²SCAN+rVV10": 25.2, "LDA": 21.7, "HSE06": 21.9, "methods_agree_on_the_sign": "yes among these, but there is no value in r²SCAN and PBEsol"}, "best-oriented polar": {"r²SCAN+rVV10": -15.8, "r²SCAN": -15.5, "PBEsol": -14.4, "LDA": -14.6, "HSE06": -12.1, "methods_agree_on_the_sign": "yes"}}, "lowest_of_these": {"r²SCAN+rVV10": "monoclinic", "r²SCAN": "monoclinic", "PBEsol": "monoclinic", "LDA": "monoclinic", "HSE06": "monoclinic"}, "changes": {"from": "HfO2 with Mg on 6.25% of the cation sites and compensating vacancies on 3.12% of the O sites, as a (001) film at 0% biaxial strain", "the monoclinic (P2₁/c) phase's energy over that of the polar phase in the film's named orientation, in meV per formula unit": {"r²SCAN+rVV10": -41.7, "r²SCAN": -42.2, "PBEsol": -39.4, "LDA": -40.2, "HSE06": -35.6, "methods_agree_on_the_sign": "yes"}, "the antipolar orthorhombic (Pbca) phase's energy over that of the polar phase in the film's named orientation, in meV per formula unit": {"r²SCAN+rVV10": -12.3, "r²SCAN": -10.8, "PBEsol": -11.0, "LDA": -10.8, "HSE06": -4.9, "methods_agree_on_the_sign": "yes"}, "the tetragonal (P4₂/nmc) phase's energy over that of the polar phase in the film's named orientation, in meV per formula unit": {"r²SCAN+rVV10": 3.4, "LDA": 8.6, "HSE06": 2.8, "methods_agree_on_the_sign": "yes among these, but there is no value in r²SCAN and PBEsol", "note": "In the other case the tetragonal cell has lost many of its eighth bonds."}, "the best-oriented polar phase's energy over that of the polar phase in the film's named orientation, in meV per formula unit": {"r²SCAN+rVV10": -15.8, "r²SCAN": -15.5, "PBEsol": -14.4, "LDA": -14.6, "HSE06": -12.1, "methods_agree_on_the_sign": "yes"}, "the polar phase's gap, in eV": {"r²SCAN+rVV10": -0.05, "r²SCAN": -0.03, "PBEsol": -0.03, "LDA": -0.05, "HSE06": -0.05, "methods_agree_on_the_sign": "too close to tell"}, "the polar phase's last filled and first empty levels, in eV": {"HSE06": [-0.04, -0.09]}}, "phases": {"polar orthorhombic (Pca2₁)": {"search": "PET-MAD relaxed 17 starts, of which 17 kept this phase, and r²SCAN+rVV10 refined 1.", "r²SCAN+rVV10": {"a_b_c_A": [5.308, 5.124, 5.003], "angles_deg": [90.4, 90.2, 90.0], "volume_per_cation_site_A3": 34.02, "by_element": {"Mg": {"coordination": 4.9, "bond_A": 2.084, "bader_charge_e": 1.77}, "Hf": {"coordination": 6.5, "bond_A": 2.137, "bader_charge_e": 2.73}, "O": {"coordination": 3.3, "bond_A": 2.134, "bader_charge_e": -1.38}}, "mean_anion_shifts_from_fluorite_A": {"tetragonal_along_a": 0.338, "polar_along_c": 0.233, "antipolar_along_c": 0.25}, "mean_stress_in_the_plane_GPa": 8.3, "rms_shift_from_the_pure_phase_A": 0.15}, "r²SCAN": {"a_b_c_A": [5.324, 5.135, 5.019], "angles_deg": [90.4, 90.2, 90.0]}, "PBEsol": {"a_b_c_A": [5.307, 5.123, 5.0], "angles_deg": [90.4, 90.2, 90.0]}, "LDA": {"a_b_c_A": [5.259, 5.082, 4.952], "angles_deg": [90.4, 90.2, 90.0]}, "gap_eV": {"r²SCAN+rVV10": 4.27, "r²SCAN": 4.35, "PBEsol": 3.82, "LDA": 3.79, "HSE06": 5.41}, "lowest_sites_found": [{"what": "anion vacancy", "bonded_sites": ["Hf", "Hf", "Mg"], "nearest_dopant_A": 2.2, "nearest_vacancy_A": 3.0}, {"what": "anion vacancy", "bonded_sites": ["Hf", "Hf", "Mg"], "nearest_dopant_A": 2.0, "nearest_vacancy_A": 3.0}]}, "monoclinic (P2₁/c)": {"search": "PET-MAD relaxed 18 starts, of which 18 kept this phase, and r²SCAN+rVV10 refined 2.", "r²SCAN+rVV10": {"a_b_c_A": [5.308, 5.124, 5.105], "angles_deg": [90.1, 99.4, 90.0], "volume_per_cation_site_A3": 34.25, "by_element": {"Mg": {"coordination": 5.7, "bond_A": 2.105, "bader_charge_e": 1.77}, "Hf": {"coordination": 6.6, "bond_A": 2.119, "bader_charge_e": 2.72}, "O": {"coordination": 3.4, "bond_A": 2.12, "bader_charge_e": -1.37}}, "mean_stress_in_the_plane_GPa": 0.5}, "r²SCAN": {"a_b_c_A": [5.324, 5.135, 5.119], "angles_deg": [90.1, 99.4, 90.0]}, "PBEsol": {"a_b_c_A": [5.307, 5.123, 5.107], "angles_deg": [90.1, 99.6, 90.0]}, "LDA": {"a_b_c_A": [5.259, 5.082, 5.063], "angles_deg": [90.1, 99.7, 90.0]}, "gap_eV": {"r²SCAN+rVV10": 4.19, "r²SCAN": 4.25, "PBEsol": 3.73, "LDA": 3.69, "HSE06": 5.34}, "last_filled_and_first_empty_levels'_shifts_from_the_polar_phase_eV": {"HSE06": [0.01, -0.06]}, "lowest_sites_found": [{"what": "anion vacancy", "bonded_sites": ["Hf", "Hf", "Mg"], "nearest_dopant_A": 2.0, "nearest_vacancy_A": 6.2}, {"what": "anion vacancy", "bonded_sites": ["Hf", "Hf", "Mg"], "nearest_dopant_A": 2.0, "nearest_vacancy_A": 6.2}]}, "antipolar orthorhombic (Pbca)": {"search": "PET-MAD relaxed 18 starts, of which 18 kept this phase, and r²SCAN+rVV10 refined 4.", "r²SCAN+rVV10": {"a_b_c_A": [5.308, 5.124, 4.924], "angles_deg": [89.8, 89.6, 90.0], "volume_per_cation_site_A3": 33.48, "by_element": {"Mg": {"coordination": 5.7, "bond_A": 2.154, "bader_charge_e": 1.77}, "Hf": {"coordination": 6.6, "bond_A": 2.133, "bader_charge_e": 2.72}, "O": {"coordination": 3.4, "bond_A": 2.134, "bader_charge_e": -1.38}}, "mean_stress_in_the_plane_GPa": 6.3}, "r²SCAN": {"a_b_c_A": [5.324, 5.135, 4.941], "angles_deg": [89.8, 89.6, 90.0]}, "PBEsol": {"a_b_c_A": [5.307, 5.123, 4.924], "angles_deg": [89.8, 89.6, 90.0]}, "LDA": {"a_b_c_A": [5.259, 5.082, 4.879], "angles_deg": [89.8, 89.6, 90.0]}, "gap_eV": {"r²SCAN+rVV10": 4.35, "r²SCAN": 4.4, "PBEsol": 3.84, "LDA": 3.81, "HSE06": 5.45}, "last_filled_and_first_empty_levels'_shifts_from_the_polar_phase_eV": {"HSE06": [-0.02, 0.02]}, "lowest_sites_found": [{"what": "anion vacancy", "bonded_sites": ["Hf", "Hf", "Hf", "Mg"], "nearest_dopant_A": 2.2, "nearest_vacancy_A": 2.9}, {"what": "anion vacancy", "bonded_sites": ["Hf", "Hf", "Mg"], "nearest_dopant_A": 2.0, "nearest_vacancy_A": 2.9}]}, "tetragonal (P4₂/nmc)": {"search": "PET-MAD relaxed 1 start, of which 0 kept this phase, and r²SCAN+rVV10 refined 1.", "r²SCAN+rVV10": {"a_b_c_A": [5.308, 5.124, 5.011], "angles_deg": [90.2, 89.1, 90.0], "volume_per_cation_site_A3": 34.07, "by_element": {"Mg": {"coordination": 4.8, "bond_A": 2.067, "bader_charge_e": 1.77}, "Hf": {"coordination": 6.2, "bond_A": 2.13, "bader_charge_e": 2.73}, "O": {"coordination": 3.2, "bond_A": 2.128, "bader_charge_e": -1.38}}, "mean_stress_in_the_plane_GPa": 7.9, "rms_shift_from_the_pure_phase_A": 0.3, "share_of_Hf_and_Zr_with_eight_bonds_of_those_that_vacancies_allow": 0.53}, "LDA": {"a_b_c_A": [5.259, 5.082, 4.959], "angles_deg": [90.5, 89.6, 90.0]}, "gap_eV": {"r²SCAN+rVV10": 4.74, "LDA": 4.15, "HSE06": 5.92}, "last_filled_and_first_empty_levels'_shifts_from_the_polar_phase_eV": {"HSE06": [-0.09, 0.42]}, "lowest_sites_found": [{"what": "anion vacancy", "bonded_sites": ["Hf", "Hf", "Hf", "Mg"], "nearest_dopant_A": 2.1, "nearest_vacancy_A": 5.7}, {"what": "anion vacancy", "bonded_sites": ["Hf", "Hf", "Hf", "Mg"], "nearest_dopant_A": 2.1, "nearest_vacancy_A": 5.7}]}, "non-polar orthorhombic (Pbcn)": {"search": "PET-MAD relaxed 2 starts, of which 0 kept this phase, and r²SCAN+rVV10 refined 1.", "not_found": "In r²SCAN+rVV10 it relaxed to a structure nearer to the polar phase. It ended 0.12 Å rms from the pure polar phase, with 0 atoms over 0.7 Å from its sites, and 8% of the way to another variant of it. That end lies at -15.2 meV per formula unit from the polar phase."}, "best-oriented polar": {"search": "PET-MAD relaxed 18 starts, of which 18 kept this phase, and r²SCAN+rVV10 refined 2.", "r²SCAN+rVV10": {"a_b_c_A": [5.308, 5.124, 4.966], "angles_deg": [90.4, 89.4, 90.0], "volume_per_cation_site_A3": 33.76, "by_element": {"Mg": {"coordination": 5.0, "bond_A": 2.079, "bader_charge_e": 1.77}, "Hf": {"coordination": 6.5, "bond_A": 2.133, "bader_charge_e": 2.73}, "O": {"coordination": 3.4, "bond_A": 2.13, "bader_charge_e": -1.38}}, "mean_stress_in_the_plane_GPa": 6.0}, "r²SCAN": {"a_b_c_A": [5.324, 5.135, 4.982], "angles_deg": [90.4, 89.3, 90.0]}, "PBEsol": {"a_b_c_A": [5.307, 5.123, 4.965], "angles_deg": [90.4, 89.3, 90.0]}, "LDA": {"a_b_c_A": [5.259, 5.082, 4.92], "angles_deg": [90.4, 89.3, 90.0]}, "gap_eV": {"r²SCAN+rVV10": 4.25, "r²SCAN": 4.33, "PBEsol": 3.81, "LDA": 3.78, "HSE06": 5.4}, "last_filled_and_first_empty_levels'_shifts_from_the_polar_phase_eV": {"HSE06": [-0.01, -0.02]}}}, "r²SCAN+rVV10_structure_of_the_polar_phase": {"cell_A": [[10.616, 0.0, 0.0], [0.0, 10.248, 0.0], [-0.032, -0.075, 10.005]], "fractional_positions": {"Mg": "0.0232 0.0451 0.9903; 0.2372 0.4892 0.2694", "Hf": "0.0166 0.0069 0.4952; 0.9885 0.2412 0.2468; 0.9845 0.2435 0.7494; 0.0214 0.5093 0.0066; 0.0198 0.4987 0.4984; 0.9737 0.7193 0.2583; 0.9922 0.7334 0.7335; 0.2515 0.0185 0.2550; 0.2301 0.0066 0.7565; 0.2670 0.2461 0.0037; 0.2676 0.2425 0.5062; 0.2341 0.5072 0.7496; 0.2571 0.7461 0.9990; 0.2634 0.7385 0.4889; 0.5185 0.0087 0.9968; 0.5197 0.0086 0.4990; 0.4848 0.2475 0.2518; 0.4849 0.2424 0.7507; 0.5069 0.5109 0.9991; 0.5146 0.5105 0.4993; 0.4786 0.7391 0.2483; 0.4784 0.7451 0.7471; 0.7412 0.0093 0.2421; 0.7380 0.0107 0.7460; 0.7686 0.2430 0.9992; 0.7670 0.2409 0.4966; 0.7293 0.5002 0.2497; 0.7327 0.5077 0.7539; 0.7467 0.7395 0.0109; 0.7621 0.7439 0.5028", "O": "0.1424 0.1250 0.1269; 0.1181 0.1418 0.3746; 0.1379 0.1350 0.6232; 0.1215 0.1618 0.8711; 0.0686 0.4079 0.1751; 0.1820 0.4026 0.4436; 0.0669 0.4091 0.6816; 0.1870 0.4159 0.9338; 0.1070 0.6799 0.1148; 0.1117 0.6335 0.3735; 0.1367 0.6418 0.6204; 0.1105 0.6386 0.8680; 0.1704 0.8988 0.4007; 0.0679 0.9039 0.6676; 0.1552 0.9039 0.9225; 0.3978 0.1042 0.1280; 0.3700 0.1102 0.3796; 0.3909 0.1071 0.6272; 0.3640 0.1067 0.8786; 0.3192 0.3314 0.1832; 0.4349 0.3409 0.4336; 0.3179 0.3394 0.6842; 0.4328 0.3411 0.9290; 0.3833 0.6188 0.1160; 0.3666 0.6085 0.3719; 0.3841 0.6086 0.6218; 0.3592 0.6121 0.8704; 0.3119 0.8502 0.1699; 0.4256 0.8494 0.4192; 0.3147 0.8445 0.6696; 0.4248 0.8496 0.9195; 0.6418 0.1394 0.1215; 0.6189 0.1392 0.3711; 0.6384 0.1431 0.6224; 0.6150 0.1418 0.8728; 0.5645 0.4095 0.1764; 0.6805 0.4064 0.4280; 0.5677 0.4118 0.6824; 0.6842 0.4147 0.9316; 0.6291 0.6384 0.1290; 0.6125 0.6442 0.3761; 0.6371 0.6422 0.6277; 0.6054 0.6447 0.8776; 0.5807 0.8958 0.1647; 0.6836 0.9057 0.4205; 0.5718 0.9055 0.6723; 0.6930 0.9078 0.9225; 0.8916 0.1123 0.1202; 0.8680 0.1032 0.3709; 0.8878 0.1092 0.6200; 0.8648 0.1130 0.8690; 0.8157 0.3366 0.1816; 0.9322 0.3373 0.4258; 0.8154 0.3442 0.6753; 0.9285 0.3540 0.9230; 0.8712 0.5950 0.1266; 0.8598 0.6033 0.3768; 0.8877 0.6036 0.6246; 0.8629 0.6493 0.8769; 0.8455 0.8492 0.1578; 0.9281 0.8393 0.4230; 0.8249 0.8447 0.6779"}}, "notes_on_the_results": {"doubts": ["The cell that is listed as tetragonal is so only on average. It has distorted with the cell's own period, and only 53% of the Hf and Zr that could have eight bonds keep them. An undistorted tetragonal phase would lie higher.", "In r²SCAN, the tetragonal phase distorted past our own limits for counting it as that phase. It ended 0.56 Å rms from the pure tetragonal phase, with 10 atoms over 0.7 Å from its sites, and 20% of the way to the antipolar phase.", "In PBEsol, the tetragonal phase distorted past our own limits for counting it as that phase. It ended 0.57 Å rms from the pure tetragonal phase, with 12 atoms over 0.7 Å from its sites, and 20% of the way to the antipolar phase."]}, "run_times": ["one phase's search with PET-MAD, and its r²SCAN+rVV10 relaxations in our DFT code, 5 runs (94 atoms): 1,267 to 2,047 s each on 4 vCPUs (AMD EPYC).", "one phase's search with PET-MAD, and its r²SCAN+rVV10 relaxations in our DFT code, 5 runs (94 atoms): 1,496 to 2,725 s each on 8 vCPUs (AMD EPYC).", "tighter r²SCAN+rVV10 relaxations of the phases in our DFT code, 6 runs (94 atoms): 53 to 87 s each on 8 vCPUs (AMD EPYC, AMD EPYC 9755).", "one phase's r²SCAN+rVV10 relaxations in our DFT code as a clamped film, with starts and steps from PET-MAD, 6 runs (94 atoms): 107 to 662 s each on 8 vCPUs (AMD EPYC, AMD EPYC 9755).", "r²SCAN+rVV10 single points in our DFT code, with a search for lower electronic states and Bader charges (94 atoms): 2,777 s on 8 vCPUs (AMD EPYC 9755).", "the phases, bands and saddle relaxed again in r²SCAN, in our DFT code, with steps from PET-MAD (94 atoms): 3,034 s on 8 vCPUs (AMD EPYC 9755).", "tighter r²SCAN relaxations of the phases in our DFT code (94 atoms): 219 s on 8 vCPUs (AMD EPYC 9755).", "r²SCAN single points in our DFT code, with a search for lower electronic states (94 atoms): 802 s on 8 vCPUs (AMD EPYC 9755).", "the phases, bands and saddle relaxed again in PBEsol, in our DFT code, with steps from PET-MAD (94 atoms): 2,512 s on 8 vCPUs (AMD EPYC 9755).", "tighter PBEsol relaxations of the phases in our DFT code (94 atoms): 222 s on 8 vCPUs (AMD EPYC 9755).", "PBEsol single points in our DFT code, with a search for lower electronic states (94 atoms): 211 s on 8 vCPUs (AMD EPYC 9755).", "the phases, bands and saddle relaxed again in LDA, in our DFT code, with steps from PET-MAD (94 atoms): 2,486 s on 8 vCPUs (AMD EPYC 9755).", "tighter LDA relaxations of the phases in our DFT code (94 atoms): 334 s on 8 vCPUs (AMD EPYC 9755).", "LDA single points in our DFT code, with a search for lower electronic states (94 atoms): 376 s on 8 vCPUs (AMD EPYC 9755).", "HSE06 single points in our DFT code, with a search for lower electronic states (94 atoms): 79 s on one H100."]}